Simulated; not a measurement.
{"formula": "Zn2SiO5", "space_group": "Imm2", "property": "orbital make-up of the electronic states", "method": {"name": "r²SCAN, with Löwdin's projections of the states", "program": "our DFT code", "known_error": "In our tests on 61 crystals, our DFT code and VASP agreed within 0.05 eV on a centre and 1 point on a share nine times in ten, but another choice of orbitals often changes a share by 10 to 60% of itself, and typically moves a centre by 0.1 eV, or by 0.3 for an early metal's d and 0.7 for a metal's p."}, "notes": ["Our DFT code projects the states on free atoms' orbitals, made orthogonal by Löwdin's method, and our own script averages over energy, so counts and shares are approximate.", "A shell's centre is the mean energy of the middle 80% of its filled states, over all its element's atoms, and its marks are the means around their 10% and 90% points. Its count includes its share of the bonds, so a formally empty shell has one too.", "What a shell has below the lowest energy that is counted, as in the 2s bands of N, O and F, is left out, so its count can be short.", "In our tests against measurement (in arXiv:1505.05245 and arXiv:2007.11150), r²SCAN put the d states of Zn and Cd 1.6 to 3.2 eV too high.", "Energies are from the valence-band top, and states are counted down to −12 eV, or −17 for Zn 3d. A shell may have gaps between its marks, so its centre is a mean and needn't be a level. Weight in a distant band can pull a mark far out, and the centre too.", "The shares of the highest filled and the lowest empty state are means over any states that are degenerate with them. Those within 0.3 eV can differ, since a flatter band nearby can outweigh that state.", "The remaining notes are on the crystal's structure and ground state.", "The gap in r²SCAN is typically 20 to 30% too narrow, by our tests."], "caution": "Some of these results are doubtful; see the notes after them.", "values": {"filled_shells": {"Zn 3d": {"electrons_per_atom": 9.9, "centre_eV": -4.87, "lower_mark_eV": -6.2, "upper_mark_eV": -2.7}, "Si 3p": {"electrons_per_atom": 0.9, "centre_eV": -5.28, "lower_mark_eV": -7.4, "upper_mark_eV": -2.6}, "O 2p": {"electrons_per_atom": 5.0, "centre_eV": -3.85, "lower_mark_eV": -7.1, "upper_mark_eV": -1.3}}, "shares_within_0.3_eV_of_the_valence_band_top_percent": {"O 2p": 89, "Zn 3d": 6, "the rest": 5}, "shares_within_0.3_eV_of_the_conduction_band_bottom_percent": {"O 2p": 13, "the rest": 86}, "shares_of_the_highest_filled_state_percent": {"O 2p": 89, "Zn 3d": 7, "the rest": 3}, "shares_of_the_lowest_empty_state_percent": {"O 2p": 9, "the rest": 90}}, "structure": {"cell": {"a": 7.685, "b": 11.145, "c": 5.067}, "sites": [["Zn", "8e", 0.2239, 0.1546, 0], ["Si", "4d", 0, 0.1375, 0.4896], ["O", "2a", 0, 0, 0.379], ["O", "2b", 0, 0.5, 0.3185], ["O", "4c", 0.3478, 0, 0.9862], ["O", "4d", 0, 0.1441, 0.8091], ["O", "8e", 0.1731, 0.1994, 0.3671]], "relaxed_in": "r²SCAN", "starting_structure": "a calculated one from the Alexandria database"}, "ground_state": {"method": "r²SCAN", "program": "our DFT code", "energy_above_hull_meV_per_atom": 116, "magnetic_order": "none"}, "notes_on_the_results": {"notes": ["The rest of the states lies in shells that aren't named, such as most elements' outer s, or in no orbital, as between the atoms. At the conduction-band bottom it is so large that the named shells are a poor description. Most metals' empty p shells aren't projected on, so their neighbours' counts and shares take in part of that weight."]}, "run_times": {"this_property": ["Our DFT code, r²SCAN single point with density of states (16 atoms, 6×6×6 k-mesh, 13×13×13 k-mesh for the density of states): 48 s on 16 vCPUs (AMD EPYC)."]}}